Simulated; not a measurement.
{"formula": "Ta3Te4Se2", "space_group": "P3m1", "property": "altermagnetism and spin splitting", "method": {"name": "r²SCAN+rVV10", "program": "dft", "known_error": "Its classing of a given order agreed with a second analysis for all 137 antiferromagnets in our tests, so it is as sure as the calculated order and structure."}, "notes": ["The values leave out spin–orbit coupling.", "The remaining notes are on the crystal's structure and ground state.", "The magnetic orders were compared without spin–orbit coupling, which is strong on Ta, and can change which is lowest.", "r²SCAN+rVV10 can give a metal moments that are too large, or that the real one lacks, and can choose the wrong order."], "caution": "The crystal's structure or ground state is in some doubt; see the notes after the results.", "structure": {"cell": {"a": 3.599, "c": 21.289}, "sites": [["Ta", "1a", 0, 0, 0], ["Ta", "1a", 0, 0, 0.3472], ["Ta", "1b", "1/3", "2/3", 0.6654], ["Te", "1a", 0, 0, 0.5784], ["Te", "1a", 0, 0, 0.7524], ["Te", "1b", "1/3", "2/3", 0.0871], ["Te", "1b", "1/3", "2/3", 0.9131], ["Se", "1b", "1/3", "2/3", 0.271], ["Se", "1b", "1/3", "2/3", 0.4234]], "relaxed_in": "r²SCAN+rVV10", "starting_structure": "a calculated one from the Alexandria database"}, "values": {"is_altermagnet": false, "largest_spin_moment_within_a_sphere_μB": 0.44}, "ground_state": {"method": "r²SCAN+rVV10", "program": "dft", "energy_above_hull_meV_per_atom": 50, "magnetic_order": "antiferromagnetic", "kind_of_order_is_decided_in_this_method": false}, "notes_on_the_results": {"notes": ["In the calculated order, spins are parallel out to 7.20 Å, and opposed in all of the Ta1–Ta2 pairs at 7.39 Å and in none of the Ta1–Ta3 pairs at 7.42 Å. An element's sites are numbered as they come in the structure. The real crystal's pattern can be another.", "It isn't an altermagnet, since a translation takes one spin's atoms to the other's, which makes the two spins' bands the same at every k-point. None of the orders that were searched is one.", "The remaining notes are on the crystal's structure and ground state.", "Another structure of this formula, one from our own calculations in space group Cm, lies 50 meV per atom below the crystal.", "The magnetic order is undecided, since the lowest states are too close to rank with confidence.", "Spin–orbit coupling takes the ground state's density of states at the Fermi level from 0.41 to 0.70 per eV per atom. So large a change may come from a sharp peak, and is then unreliable."]}}